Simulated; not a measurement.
{"formula": "LaZr3F15", "space_group": "R3m", "property": "spin–orbit splittings at the band edges", "method": {"name": "r²SCAN with spin–orbit coupling", "program": "dft", "known_error": "In our tests on 11 semiconductors with no atom heavier than tellurium, r²SCAN's split-off energies were typically 5% under the measured ones (in Carrier and Wei, arXiv:cond-mat/0403409), while its gaps are usually too narrow, and its spin splittings have had only one test against measurement (Sakano et al., arXiv:1205.3005)."}, "notes": ["The bands, and so the gap, were made self-consistent with spin–orbit coupling, with no atom moved.", "Coordinates of k are in the reciprocal axes of the conventional cell.", "The remaining notes are on the crystal's structure and ground state.", "The gap of a halide in r²SCAN is typically 25 to 35% too narrow, by our tests."], "structure": {"cell": {"a": 12.407, "c": 6.213}, "sites": [["La", "3a", 0, 0, 0.0217], ["Zr", "9b", 0.1442, 0.8558, 0.5161], ["F", "9b", 0.0741, 0.9259, 0.3107], ["F", "9b", 0.0801, 0.9199, 0.755], ["F", "9b", 0.2189, 0.7811, 0.7028], ["F", "18c", 0.0802, 0.3746, 0.2954]], "relaxed_in": "r²SCAN", "starting_structure": "a calculated one from the Open Quantum Materials Database"}, "values": {"r²SCAN_gap_without_the_coupling_eV": 6.7, "r²SCAN_gap_with_the_coupling_eV": 6.68, "valence_top_at": "near k = (1, 0, 0.25)", "conduction_bottom_at": "near k = (0.33, 0.33, 0.5)", "valence_spin_splitting_meV": 0, "conduction_spin_splitting_meV": 18}, "ground_state": {"method": "r²SCAN", "program": "dft", "energy_above_hull_meV_per_atom": 23, "magnetic_order": "none"}, "notes_on_the_results": {"notes": ["Without the coupling, neither edge is a threefold level that lies clear of the other bands, so no split-off energy is given.", "Spins at the valence edge: the band's two branches lie within 1 meV of each other. The edge is a valley away from the k-points at which time reversal makes them meet, so it has no linear coefficient.", "Spins at the conduction edge: the band's two branches lie 18 meV apart. The edge lies 0.169 Å⁻¹ from the zone-boundary point k = (0.5, 0, 0.5), where time reversal makes them meet, and 12 meV lower than the band there. The mean of the two branches is lower at the edge too, and without the coupling the edge already lies 0.17 Å⁻¹ from that point. So it has been moved by something besides the splitting, and no linear coefficient describes it. Close to that point the band's branches part by 2αk, with α of 0.06 eV Å along [0 1 0], under 0.05 roughly along [2 1 2], and next to nothing at right angles to both, which doesn't count as the edge's."]}, "run_times": {"this_property": ["r²SCAN+SOC single point with band energies (19 atoms, 54 k-points, with a search for the band edges over many further k-points): 66 s on 16 vCPUs (AMD EPYC)."]}}